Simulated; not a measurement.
{"formula": "SmCuSn", "space_group": "P6_3mc", "property": "surface energy and work function", "of": {"face": "(0 0 0 1)", "terminations": ["Cu, with Sn at 0.64 Å beneath it as cut", "Sm, with Sn at 1.73 Å beneath it as cut"]}, "method": {"name": "r²SCAN on a slab", "program": "our DFT code", "known_error": "In our r²SCAN tests, work functions were 0.2 eV too low on average and up to 0.7 (37 faces of 16 crystals), and five elements' mean surface energies within 21% of measurement; compounds' are untested."}, "notes": ["The surface stress is rough: in our test on one face of a metal, it went from 0.8 to 1.9 N/m with the mesh and the thickness.", "The cut breaks 16.7 Sm–Cu (2.97 Å), 16.7 Sm–Sn (3.31 Å), 5.6 Cu–Sn (3.11 Å) and 5.6 Sm–Sm (3.75 Å) bonds per nm², for the two new faces together.", "The slab's two sides differ, so its energy and stress are their means, and any pair of numbers is in the order of the terminations.", "The slab is bare and stoichiometric. A learned potential (PET-OMat) chose its cut and starting positions, from which r²SCAN relaxed it, with its middle held. A reconstruction may have been missed, and no other thickness was tried.", "The values leave out spin–orbit coupling.", "The remaining notes are on the crystal's structure and ground state.", "Sm is calculated as trivalent, with its 4f electrons held in the core, so their moment and levels are left out. Its PAW file is pslibrary's, regenerated with an added f projector that was set by agreement with VASP.", "The ground state's values with spin–orbit coupling are our DFT code's without it, plus the changes that VASP finds in r²SCAN, since our DFT code can't add it with our PAW files that hold 4f electrons in the core."], "values": {"mean_surface_energy_J_per_m2": 1.49, "work_function_eV": [4.92, 3.21], "mean_tensile_surface_stress_averaged_over_directions_N_per_m": 0.9, "outer_atoms_move_out_from_slab_middle_A": [{"Cu": -0.62}, {"Sm": -0.08}]}, "structure": {"cell": {"a": 4.553, "c": 7.491}, "sites": [["Sm", "2a", 0, 0, 0], ["Cu", "2b", "1/3", "2/3", 0.1835], ["Sn", "2b", "1/3", "2/3", 0.7686]], "relaxed_in": "r²SCAN", "starting_structure": "a calculated one from the Materials Project", "slab": {"atoms": 12, "thickness_A": 15.0, "surface_cell": {"a": 4.55, "b": 4.55, "gamma": 120.0}}}, "ground_state": {"method": "r²SCAN", "program": "our DFT code", "energy_above_hull_meV_per_atom": 12, "magnetic_order_without_4f_moments": "none"}, "notes_on_the_results": {"notes": ["Another cut of this face gives 1.41 J/m², as the mean of its two sides.", "The remaining notes are on the crystal's structure and ground state.", "The crystal lies 12 meV per atom above another structure of this formula, one built by analogy with a form of SmAuSn, in space group F-43m."]}, "run_times": {"this_property": ["The learned potential PET-OMat, first guess at the structure, which DFT may not use (6 atoms): 7 s on 4 vCPUs (Intel Xeon).", "The learned potential PET-OMat, screening and relaxations of candidate slabs, 3 runs (at most 112 atoms): from 36 s (1 face) to 4.2 min (12 faces) on 16 vCPUs (AMD EPYC), summing to 6.2 min.", "Our DFT code, r²SCAN relaxation in a fixed cell, 6 runs (cell with vacuum): from 20 s (12 atoms, 64 k-points, 5 steps) to 2.5 min (60 atoms, 16 k-points, 6 steps) on 16 vCPUs (AMD EPYC), summing to 7.3 min.", "Our DFT code, r²SCAN single point, 6 runs: from 23 s (6 atoms, 1,296 k-points) to 5.9 min (12 atoms, 720 k-points) on 4 vCPUs, summing to 13 min.", "Our DFT code, r²SCAN single point, 5 runs: from 37 s (12 atoms, 756 k-points) to 5.3 min (60 atoms, 30 k-points, cell with vacuum) on 16 vCPUs (AMD EPYC), summing to 8.8 min.", "Together these used 6.8 vCPU-hours.", "These runs were for 6 cuts of its faces together."]}}